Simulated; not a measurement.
{"formula": "Tl2Te2O5", "space_group": "P2_1/c", "property": "pair of antisites", "of": {"defect": "Te and Tl on each other's sites", "charge": 0}, "method": {"name": "r²SCAN+rVV10 supercell, relaxed in a fixed cell", "program": "dft", "known_error": "It wasn't checked against measurement; in our tests larger cells changed it by up to 0.52 eV, and may change it by more where the two atoms aren't neighbours or leave their sites."}, "notes": ["Two nearby atoms of unlike elements, from among Te and Tl, were exchanged in a supercell of 108 atoms that repeats every 12.0 Å, and all atoms were relaxed in the fixed cell.", "Only the neutral defect was calculated, though in a crystal with a gap a charged one may cost less.", "An element's sites are numbered in the order in which the structure lists them.", "The values leave out spin–orbit coupling.", "The remaining notes are on the crystal's structure and ground state.", "The gap in r²SCAN+rVV10 is typically 20 to 30% too narrow, by our tests.", "With spin–orbit coupling a gap in r²SCAN+rVV10 is usually too narrow, so it needn't be nearer the real one than the gap without."], "caution": "The crystal's structure or ground state is in some doubt; see the notes after the results.", "values": {"energy_to_exchange_two_nearby_atoms_eV": 1.05}, "structure": {"cell": {"a": 7.089, "b": 12.042, "c": 8.392, "beta": 115.87}, "sites": [["Tl", "4e", 0.009, 0.2125, 0.2773], ["Tl", "4e", 0.273, 0.5544, 0.0121], ["Te", "4e", 0.2823, 0.0297, 0.0036], ["Te", "4e", 0.4443, 0.2044, 0.7111], ["O", "4e", 0.2197, 0.173, 0.0956], ["O", "4e", 0.2272, 0.1274, 0.7376], ["O", "4e", 0.3814, 0.1548, 0.4811], ["O", "4e", 0.3764, 0.5462, 0.729], ["O", "4e", 0.4445, 0.5937, 0.4263]], "relaxed_in": "r²SCAN+rVV10", "starting_structure": "a calculated one from the Materials Project"}, "ground_state": {"method": "r²SCAN+rVV10", "program": "dft", "energy_above_hull_meV_per_atom": 0, "magnetic_order": "none"}, "notes_on_the_results": {"notes": ["The cheapest pair is Te2–Tl2 (3.49 Å), whose exchange takes 1.05 eV.", "The mean distance to the atoms that were nearest to each site goes from 1.95 to 2.76 Å with Tl on Te2's site (3 O, which end at 2.56 to 2.90 Å) and from 2.73 to 2.55 Å with Te on Tl2's site (4 O, which end at 1.85 to 3.35 Å). Those atoms are each site's nearest before the swap, and needn't be so afterwards. The distances that shorten by 0.4 Å or more, to under 3.6 Å, are 2 O–Te from 2.72 to 1.89 Å, 1 O–Te from 3.00 to 1.88 Å, 1 Tl–Tl from 3.71 to 3.21 Å, 1 Tl–Tl from 3.92 to 3.46 Å and 1 Te–Te from 3.92 to 3.46 Å. In all, 1 Te and 1 Tl move by 0.8 to 0.9 Å.", "The crystal's gap in r²SCAN+rVV10 is 2.81 eV, and the swap leaves no level deep in it, and no free electrons or holes.", "A learned potential (PET-OMat) gave DFT its first guesses, and found no other low minimum by pushing the atoms around this pair, leaving aside any in which it goes back. Also relaxed: Te2–Tl2 (3.75 Å), 0.77 eV higher; Te2–Tl1 (3.60 Å), 0.79 eV higher; Te2–Tl1 (3.51 Å), 1.23 eV higher. Further pairs were relaxed only with that potential, which puts Te1–Tl2 (3.92 Å), Te1–Tl1 (4.21 Å), Te1–Tl2 (4.41 Å) and 4 more higher, though it can misrank them, but can't rule out Te1–Tl1 (3.75 Å).", "The remaining notes are on the crystal's structure and ground state.", "The ground state's band edges weren't searched for again with spin–orbit coupling, so its gap with that may be too wide."]}, "run_times": {"this_property": ["The learned potential PET-OMat, relaxations of a supercell with an antisite pair (108 atoms, 12 defect positions): 6.0 min on 16 vCPUs (AMD EPYC).", "r²SCAN+rVV10 relaxation in a fixed cell, 5 runs (108 atoms, 4 k-points): from 2.1 min to 3.6 min (both of those: 9 steps) on 16 vCPUs (Intel Xeon), summing to 13 min.", "r²SCAN+rVV10 single point, 10 runs: from 20 s (36 atoms, 36 k-points) to 3.2 min (108 atoms, 4 k-points, spin-polarised) on 16 vCPUs (Intel Xeon), summing to 17 min.", "r²SCAN+rVV10 single point (36 atoms, 12 k-points): 39 s on 4 vCPUs (Intel Xeon).", "Together these used 9.8 vCPU-hours.", "Its runs, timed or not, include those on the perfect crystal."]}}